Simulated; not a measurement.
{"formula": "Cu2HgGeS4", "space_group": "I-42m", "property": "self-trapping of a carrier as a small polaron", "of": {"carrier": "hole"}, "method": {"name": "r²SCAN supercell at one k-point, searched from several distortions in PBEsol, with the carrier's self-interaction avoided by taking its energy from an orbital of the distorted, neutral cell and its forces from a run with a twentieth of it", "program": "VASP 6.6.1, with our DFT code for the permittivities", "known_error": "In 34 cases in oxides and halides, of which only three were free holes, it agreed with measurement on whether a carrier traps itself."}, "notes": ["A starting distortion around a single atom was calculated for Cu and S, and for no other element.", "The values leave out spin–orbit coupling.", "The remaining notes are on the crystal's structure and ground state.", "The ground state's two gaps alone don't show whether spin–orbit coupling has inverted the bands.", "r²SCAN puts Cu's and Ag's filled d levels too high, so such a compound's gap is typically 0.6 to 1.1 eV too narrow, and can close."], "structure": {"cell": {"a": 5.507, "c": 10.492}, "sites": [["Cu", "4d", 0, 0.5, 0.25], ["Hg", "2a", 0, 0, 0], ["Ge", "2b", 0, 0, 0.5], ["S", "8i", 0.2251, 0.2251, 0.365]], "relaxed_in": "r²SCAN", "starting_structure": "a measured one from the Crystallography Open Database"}, "values": {"trapping_energy_eV": 0.0}, "ground_state": {"method": "r²SCAN", "program": "our DFT code", "energy_above_hull_meV_per_atom": 0, "magnetic_order": "none"}, "notes_on_the_results": {"notes": ["The supercell has 48 atoms, and its images lie 10.2 Å apart. In that cell, at one mean-value k-point, away from Γ, VASP relaxed five starting distortions with PBEsol, in which none bound the hole, and then the likeliest of them with r²SCAN. In r²SCAN, at that k-point, the undistorted cell's highest filled orbital is 65% on Cu and 31% on S, counting only what lies within spheres about the atoms.", "No self-trapped hole was found. From the likeliest starting structure it spread too far to count as localised in both functionals, even when the forces that it exerts on the atoms were artificially increased. So the trapping energy is given as 0. A large polaron, wider than the cell, isn't ruled out."]}, "run_times": {"this_property": ["Our DFT code, r²SCAN DFPT permittivity and Born charges with their ground state (8 atoms, 75 k-points): 5.3 min on 4 vCPUs (AMD EPYC).", "Our DFT code, r²SCAN DFPT Γ-point phonons with their ground state (8 atoms, 75 k-points): 6.4 min on 16 vCPUs (AMD EPYC)."]}}